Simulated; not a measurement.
{"formula": "MgSc2S4", "space_group": "Fd-3m", "property": "vacancy", "of": {"defect": "S vacancy", "charge": 0}, "method": {"name": "r²SCAN supercell, relaxed in a fixed cell", "program": "dft", "known_error": "In 25 pure metals the vacancy's energy was 0.3 eV from the measured one on average and up to 1.1 eV off, and five vacancies other than O's in compounds with a gap were 0.2 to 1.1 eV too low; no alloy or metallic compound was checked, and of magnetic compounds only two oxides, whose O vacancies were 0.3 and 0.9 eV too high."}, "notes": ["It is in a supercell of 70 atoms that repeats every 10.7 Å.", "In the compound the chemical potential of S is at most its element's, and wherever it is lower, the vacancy costs less by as much.", "This functional tends to spread electrons that may really be localised, with a distortion and a deep level, and no starting structure was made to localise a single one.", "Only the neutral defect was calculated, though in a crystal with a gap a charged one may cost less.", "The remaining notes are on the crystal's structure and ground state.", "The gap in r²SCAN is typically 20 to 30% too narrow, by our tests."], "caution": "Some of these results are doubtful; see the notes after them.", "structure": {"origin_choice": 2, "cell": {"a": 10.663}, "sites": [["Mg", "8a", 0.125, 0.125, 0.125], ["Sc", "16d", 0.5, 0.5, 0.5], ["S", "32e", 0.2577, 0.2577, 0.2577]], "relaxed_in": "r²SCAN", "starting_structure": "a measured one from the Crystallography Open Database"}, "values": {"formation_energy_with_its_atom_put_in_its_element_eV": 4.65, "the_same_with_no_atom_moved_eV": 4.89, "element_as": "orthorhombic S₈ (space group Fddd)", "change_of_net_moment_muB": 0.0}, "ground_state": {"method": "r²SCAN", "program": "dft", "energy_above_hull_meV_per_atom": 0, "magnetic_order": "none"}, "notes_on_the_results": {"notes": ["Relaxing moves the nearest atoms: 1 Mg by 1.54 Å outwards; 3 Sc by 0.33 Å outwards on average. The distances that shorten by 0.4 Å or more, to under 3.6 Å, are 1 Mg–Mg from 4.62 to 3.21 Å and 3 Mg–S from 4.45 to 3.12 Å.", "The crystal's gap in r²SCAN is 1.99 eV, and the vacancy leaves 2.0 electrons in the conduction band or near it. Electrons or holes crowd the band of so small a cell, and an estimate of that, 0.34 eV, has been taken off the energy. Even so, the vacancy's energy can lie 0.5 eV from a lone one's.", "A learned potential (PET-OMat) gave DFT its first guess, and found no other low minimum by pushing the atoms around this vacancy. Also relaxed: the same site from the undistorted crystal, 0.04 eV higher, but 0.30 eV lower without our estimates for crowded bands (its largest move is Mg's 0.54 Å and its highest filled level lies about 1.5 eV above the valence band)."]}, "run_times": {"this_property": ["The learned potential PET-OMat, relaxations of a supercell with a vacancy (69 atoms, 1 defect position): 65 s on 16 vCPUs (Intel Xeon).", "r²SCAN relaxation in a fixed cell, 3 runs (4 k-points): from 23 s (70 atoms, 5 steps) to 26 s (69 atoms, 4 steps) on 16 vCPUs (AMD EPYC), summing to 74 s.", "r²SCAN single point, 7 runs (69 atoms): from 14 s (4 k-points) to 63 s (3×3×3 k-mesh) on 16 vCPUs, summing to 4.4 min.", "r²SCAN single point, 2 runs (14 atoms): 6 s (20 k-points) and 10 s (135 k-points) on 4 vCPUs (AMD EPYC).", "Together these used 1.8 vCPU-hours.", "Its runs, timed or not, include those on the perfect crystal, but not any shared ones behind its element's energy."]}}